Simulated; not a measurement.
{"formula": "Zn(N3)2", "space_group": "P2_1/c", "property": "shifts of the vibrations at Γ with pressure", "method": {"name": "harmonic modes at Γ, from force constants by displacements in r²SCAN+rVV10, in cells with 2% less and more volume, with the shape and atoms relaxed", "program": "The DFT code, with our own scripts for the modes and their slopes", "known_error": "In our tests on 14 insulators without moments, half of 62 measured slopes, all under 10 cm⁻¹ per GPa, were met within 0.4, and nine in ten within 1.1."}, "notes": ["A Grüneisen parameter is −d ln ν/d ln V, and a slope is that times the frequency over the bulk modulus, both at zero pressure and 0 K.", "Under 50 cm⁻¹ neither a Grüneisen parameter nor a slope counts as a value, since a small error in the forces can change them much.", "In our tests, two codes' Grüneisen parameters differed by up to 0.15 for lines above 170 cm⁻¹, and mostly by up to 0.4 for those from 90 to 150, and none under 90 was compared. For a line near 90 cm⁻¹ that pressure softens fast, they were −5.9 and −4.4.", "Polar modes are taken at their transverse frequencies.", "The cell's angles change too, so the axes' changes needn't add up to the volume's.", "The remaining notes are on the crystal's structure and ground state.", "r²SCAN makes azides too stable beside N₂. So an azide can seem stable though the real one would release energy by giving off N₂.", "The gap in r²SCAN+rVV10 is typically 20 to 30% too narrow, by our tests."], "caution": "Some of these results are doubtful; see the notes after them.", "structure": {"cell": {"a": 3.433, "b": 16.053, "c": 7.275, "beta": 111.31}, "sites": [["Zn", "4e", 0.0558, 0.0847, 0.1026], ["N", "4e", 0.1604, 0.5378, 0.6741], ["N", "4e", 0.1965, 0.74, 0.6392], ["N", "4e", 0.2962, 0.7016, 0.2324], ["N", "4e", 0.3633, 0.0961, 0.5355], ["N", "4e", 0.3938, 0.6386, 0.3318], ["N", "4e", 0.4065, 0.5677, 0.8233]], "relaxed_in": "r²SCAN+rVV10", "starting_structure": "a calculated one from the Materials Project"}, "values": {"highest_mode_slope_cm-1_per_GPa": 8.7, "highest_mode_gruneisen_parameter": 0.1, "least_gruneisen_parameter_of_modes_from_50_cm-1": -0.5, "modes": [{"frequency_cm-1": 34, "symmetry": "Au", "allowed_in": "infrared", "gruneisen_parameter": null, "slope_cm-1_per_GPa": null, "kinetic_energy_and_motion": "N 53%, Zn 47%"}, {"frequency_cm-1": 38, "symmetry": "Ag", "allowed_in": "Raman", "gruneisen_parameter": null, "slope_cm-1_per_GPa": null, "kinetic_energy_and_motion": "Zn 52%, N 48%"}, {"frequency_cm-1": 42, "symmetry": "Au", "allowed_in": "infrared", "gruneisen_parameter": null, "slope_cm-1_per_GPa": null, "kinetic_energy_and_motion": "Zn 56%, N 44%"}, {"frequency_cm-1": 53, "symmetry": "Bu", "allowed_in": "infrared", "gruneisen_parameter": 4.3, "slope_cm-1_per_GPa": 8.3, "kinetic_energy_and_motion": "N 51%, Zn 49%"}, {"frequency_cm-1": 53, "symmetry": "Bg", "allowed_in": "Raman", "gruneisen_parameter": 0.1, "slope_cm-1_per_GPa": 0.2, "kinetic_energy_and_motion": "N 64%, Zn 36%; shifts N₃ groups"}, {"frequency_cm-1": 61, "symmetry": "Bg", "allowed_in": "Raman", "gruneisen_parameter": -0.5, "slope_cm-1_per_GPa": -1.1, "kinetic_energy_and_motion": "N 62%, Zn 38%"}, {"frequency_cm-1": 64, "symmetry": "Ag", "allowed_in": "Raman", "gruneisen_parameter": 0.6, "slope_cm-1_per_GPa": 1.3, "kinetic_energy_and_motion": "N 88%; shifts N₃ groups"}, {"frequency_cm-1": 71, "symmetry": "Au", "allowed_in": "infrared", "gruneisen_parameter": 0.9, "slope_cm-1_per_GPa": 2.3, "kinetic_energy_and_motion": "N 93%"}, {"frequency_cm-1": 81, "symmetry": "Ag", "allowed_in": "Raman", "gruneisen_parameter": 1.4, "slope_cm-1_per_GPa": 4.0, "kinetic_energy_and_motion": "N 79%, Zn 21%; shifts N₃ groups"}, {"frequency_cm-1": 81, "symmetry": "Bg", "allowed_in": "Raman", "gruneisen_parameter": 1.0, "slope_cm-1_per_GPa": 3.0, "kinetic_energy_and_motion": "N 73%, Zn 27%; shifts N₃ groups"}, {"frequency_cm-1": 91, "symmetry": "Bu", "allowed_in": "infrared", "gruneisen_parameter": 1.8, "slope_cm-1_per_GPa": 6.0, "kinetic_energy_and_motion": "N 93%; shifts N₃ groups"}, {"frequency_cm-1": 97, "symmetry": "Bg", "allowed_in": "Raman", "gruneisen_parameter": 2.0, "slope_cm-1_per_GPa": 6.9, "kinetic_energy_and_motion": "N 56%, Zn 44%"}, {"frequency_cm-1": 97, "symmetry": "Ag", "allowed_in": "Raman", "gruneisen_parameter": 0.9, "slope_cm-1_per_GPa": 3.3, "kinetic_energy_and_motion": "Zn 55%, N 45%"}, {"frequency_cm-1": 102, "symmetry": "Bu", "allowed_in": "infrared", "gruneisen_parameter": 2.2, "slope_cm-1_per_GPa": 8.2, "kinetic_energy_and_motion": "N 83%, Zn 17%; shifts N₃ groups"}, {"frequency_cm-1": 103, "symmetry": "Au", "allowed_in": "infrared", "gruneisen_parameter": 2.0, "slope_cm-1_per_GPa": 7.5, "kinetic_energy_and_motion": "N 73%, Zn 27%"}, {"frequency_cm-1": 112, "symmetry": "Au", "allowed_in": "infrared", "gruneisen_parameter": 0.9, "slope_cm-1_per_GPa": 3.8, "kinetic_energy_and_motion": "N 95%"}, {"frequency_cm-1": 112, "symmetry": "Bg", "allowed_in": "Raman", "gruneisen_parameter": 1.4, "slope_cm-1_per_GPa": 5.5, "kinetic_energy_and_motion": "N 88%"}, {"frequency_cm-1": 124, "symmetry": "Ag", "allowed_in": "Raman", "gruneisen_parameter": 1.0, "slope_cm-1_per_GPa": 4.5, "kinetic_energy_and_motion": "N 73%, Zn 27%"}, {"frequency_cm-1": 124, "symmetry": "Bu", "allowed_in": "infrared", "gruneisen_parameter": 1.0, "slope_cm-1_per_GPa": 4.5, "kinetic_energy_and_motion": "N 85%"}, {"frequency_cm-1": 129, "symmetry": "Bu", "allowed_in": "infrared", "gruneisen_parameter": 1.4, "slope_cm-1_per_GPa": 6.5, "kinetic_energy_and_motion": "N 83%, Zn 17%"}, {"frequency_cm-1": 129, "symmetry": "Bg", "allowed_in": "Raman", "gruneisen_parameter": 0.9, "slope_cm-1_per_GPa": 4.4, "kinetic_energy_and_motion": "N 75%, Zn 25%"}, {"frequency_cm-1": 130, "symmetry": "Au", "allowed_in": "infrared", "gruneisen_parameter": 1.9, "slope_cm-1_per_GPa": 8.8, "kinetic_energy_and_motion": "N 94%; shifts N₃ groups"}, {"frequency_cm-1": 134, "symmetry": "Ag", "allowed_in": "Raman", "gruneisen_parameter": 1.0, "slope_cm-1_per_GPa": 5.1, "kinetic_energy_and_motion": "N 79%, Zn 21%"}, {"frequency_cm-1": 146, "symmetry": "Ag", "allowed_in": "Raman", "gruneisen_parameter": 1.0, "slope_cm-1_per_GPa": 5.2, "kinetic_energy_and_motion": "N 89%; turns N₃ groups"}, {"frequency_cm-1": 147, "symmetry": "Ag", "allowed_in": "Raman", "gruneisen_parameter": 0.6, "slope_cm-1_per_GPa": 3.0, "kinetic_energy_and_motion": "N 83%, Zn 17%"}, {"frequency_cm-1": 149, "symmetry": "Bg", "allowed_in": "Raman", "gruneisen_parameter": 0.9, "slope_cm-1_per_GPa": 5.0, "kinetic_energy_and_motion": "N 82%, Zn 18%"}, {"frequency_cm-1": 153, "symmetry": "Bg", "allowed_in": "Raman", "gruneisen_parameter": 1.1, "slope_cm-1_per_GPa": 6.0, "kinetic_energy_and_motion": "N 82%, Zn 18%"}, {"frequency_cm-1": 155, "symmetry": "Au", "allowed_in": "infrared", "gruneisen_parameter": 0.6, "slope_cm-1_per_GPa": 3.4, "kinetic_energy_and_motion": "N 90%; turns N₃ groups"}, {"frequency_cm-1": 156, "symmetry": "Bu", "allowed_in": "infrared", "gruneisen_parameter": 0.7, "slope_cm-1_per_GPa": 3.8, "kinetic_energy_and_motion": "N 87%; turns N₃ groups"}, {"frequency_cm-1": 209, "symmetry": "Bu", "allowed_in": "infrared", "gruneisen_parameter": 0.27, "slope_cm-1_per_GPa": 2.1, "kinetic_energy_and_motion": "N 90%; turns N₃ groups"}, {"frequency_cm-1": 210, "symmetry": "Ag", "allowed_in": "Raman", "gruneisen_parameter": 0.8, "slope_cm-1_per_GPa": 6.1, "kinetic_energy_and_motion": "N 89%; turns N₃ groups"}, {"frequency_cm-1": 211, "symmetry": "Bg", "allowed_in": "Raman", "gruneisen_parameter": 0.56, "slope_cm-1_per_GPa": 4.3, "kinetic_energy_and_motion": "N 94%; turns N₃ groups"}, {"frequency_cm-1": 216, "symmetry": "Au", "allowed_in": "infrared", "gruneisen_parameter": 0.22, "slope_cm-1_per_GPa": 1.7, "kinetic_energy_and_motion": "N 86%; turns N₃ groups"}, {"frequency_cm-1": 262, "symmetry": "Au", "allowed_in": "infrared", "gruneisen_parameter": 0.68, "slope_cm-1_per_GPa": 6.4, "kinetic_energy_and_motion": "N 75%, Zn 25%; shifts N₃ groups"}, {"frequency_cm-1": 264, "symmetry": "Bu", "allowed_in": "infrared", "gruneisen_parameter": 0.8, "slope_cm-1_per_GPa": 7.7, "kinetic_energy_and_motion": "N 76%, Zn 24%; shifts N₃ groups"}, {"frequency_cm-1": 270, "symmetry": "Au", "allowed_in": "infrared", "gruneisen_parameter": 0.79, "slope_cm-1_per_GPa": 7.7, "kinetic_energy_and_motion": "N 69%, Zn 31%; shifts N₃ groups"}, {"frequency_cm-1": 290, "symmetry": "Bg", "allowed_in": "Raman", "gruneisen_parameter": 0.56, "slope_cm-1_per_GPa": 5.9, "kinetic_energy_and_motion": "N 72%, Zn 28%; shifts N₃ groups"}, {"frequency_cm-1": 293, "symmetry": "Ag", "allowed_in": "Raman", "gruneisen_parameter": 0.5, "slope_cm-1_per_GPa": 5.3, "kinetic_energy_and_motion": "N 75%, Zn 25%; shifts N₃ groups"}, {"frequency_cm-1": 294, "symmetry": "Bu", "allowed_in": "infrared", "gruneisen_parameter": 0.49, "slope_cm-1_per_GPa": 5.2, "kinetic_energy_and_motion": "N 75%, Zn 25%; shifts N₃ groups"}, {"frequency_cm-1": 336, "symmetry": "Ag", "allowed_in": "Raman", "gruneisen_parameter": 0.5, "slope_cm-1_per_GPa": 6.1, "kinetic_energy_and_motion": "N 75%, Zn 25%; shifts N₃ groups"}, {"frequency_cm-1": 337, "symmetry": "Bg", "allowed_in": "Raman", "gruneisen_parameter": 0.53, "slope_cm-1_per_GPa": 6.5, "kinetic_energy_and_motion": "N 73%, Zn 27%; shifts N₃ groups"}, {"frequency_cm-1": 354, "symmetry": "Bg", "allowed_in": "Raman", "gruneisen_parameter": 0.47, "slope_cm-1_per_GPa": 6.1, "kinetic_energy_and_motion": "N 95%; stretches Zn–N"}, {"frequency_cm-1": 355, "symmetry": "Ag", "allowed_in": "Raman", "gruneisen_parameter": 0.51, "slope_cm-1_per_GPa": 6.6, "kinetic_energy_and_motion": "N 93%; stretches Zn–N"}, {"frequency_cm-1": 392, "symmetry": "Au", "allowed_in": "infrared", "gruneisen_parameter": 0.38, "slope_cm-1_per_GPa": 5.5, "kinetic_energy_and_motion": "N 90%; stretches Zn–N"}, {"frequency_cm-1": 406, "symmetry": "Bu", "allowed_in": "infrared", "gruneisen_parameter": 0.35, "slope_cm-1_per_GPa": 5.1, "kinetic_energy_and_motion": "N 83%, Zn 17%; stretches Zn–N"}, {"frequency_cm-1": 422, "symmetry": "Bg", "allowed_in": "Raman", "gruneisen_parameter": 0.62, "slope_cm-1_per_GPa": 9.6, "kinetic_energy_and_motion": "N 85%, Zn 15%; stretches Zn–N"}, {"frequency_cm-1": 422, "symmetry": "Au", "allowed_in": "infrared", "gruneisen_parameter": 0.61, "slope_cm-1_per_GPa": 9.4, "kinetic_energy_and_motion": "N 85%, Zn 15%; stretches Zn–N"}, {"frequency_cm-1": 427, "symmetry": "Ag", "allowed_in": "Raman", "gruneisen_parameter": 0.72, "slope_cm-1_per_GPa": 11.1, "kinetic_energy_and_motion": "N 86%; stretches Zn–N"}, {"frequency_cm-1": 427, "symmetry": "Bu", "allowed_in": "infrared", "gruneisen_parameter": 0.7, "slope_cm-1_per_GPa": 10.9, "kinetic_energy_and_motion": "N 85%; stretches Zn–N"}, {"frequency_cm-1": 591, "symmetry": "Ag", "allowed_in": "Raman", "gruneisen_parameter": -0.06, "slope_cm-1_per_GPa": -1.3, "kinetic_energy_and_motion": "N 100%; bends N₃ groups"}, {"frequency_cm-1": 591, "symmetry": "Bu", "allowed_in": "infrared", "gruneisen_parameter": -0.06, "slope_cm-1_per_GPa": -1.3, "kinetic_energy_and_motion": "N 100%; bends N₃ groups"}, {"frequency_cm-1": 592, "symmetry": "Au", "allowed_in": "infrared", "gruneisen_parameter": -0.05, "slope_cm-1_per_GPa": -1.1, "kinetic_energy_and_motion": "N 100%; bends N₃ groups"}, {"frequency_cm-1": 593, "symmetry": "Bg", "allowed_in": "Raman", "gruneisen_parameter": -0.05, "slope_cm-1_per_GPa": -1.0, "kinetic_energy_and_motion": "N 100%; bends N₃ groups"}, {"frequency_cm-1": 599, "symmetry": "Au", "allowed_in": "infrared", "gruneisen_parameter": 0.0, "slope_cm-1_per_GPa": -0.1, "kinetic_energy_and_motion": "N 100%; bends N₃ groups"}, {"frequency_cm-1": 599, "symmetry": "Bu", "allowed_in": "infrared", "gruneisen_parameter": 0.0, "slope_cm-1_per_GPa": 0.0, "kinetic_energy_and_motion": "N 100%; bends N₃ groups"}, {"frequency_cm-1": 600, "symmetry": "Ag", "allowed_in": "Raman", "gruneisen_parameter": 0.01, "slope_cm-1_per_GPa": 0.1, "kinetic_energy_and_motion": "N 100%; bends N₃ groups"}, {"frequency_cm-1": 600, "symmetry": "Bg", "allowed_in": "Raman", "gruneisen_parameter": 0.01, "slope_cm-1_per_GPa": 0.1, "kinetic_energy_and_motion": "N 100%; bends N₃ groups"}, {"frequency_cm-1": 682, "symmetry": "Au", "allowed_in": "infrared", "gruneisen_parameter": 0.0, "slope_cm-1_per_GPa": 0.0, "kinetic_energy_and_motion": "N 99%; bends N₃ groups"}, {"frequency_cm-1": 685, "symmetry": "Ag", "allowed_in": "Raman", "gruneisen_parameter": 0.05, "slope_cm-1_per_GPa": 1.2, "kinetic_energy_and_motion": "N 100%; bends N₃ groups"}, {"frequency_cm-1": 686, "symmetry": "Bg", "allowed_in": "Raman", "gruneisen_parameter": 0.05, "slope_cm-1_per_GPa": 1.2, "kinetic_energy_and_motion": "N 100%; bends N₃ groups"}, {"frequency_cm-1": 686, "symmetry": "Bu", "allowed_in": "infrared", "gruneisen_parameter": 0.01, "slope_cm-1_per_GPa": 0.3, "kinetic_energy_and_motion": "N 99%; bends N₃ groups"}, {"frequency_cm-1": 710, "symmetry": "Ag", "allowed_in": "Raman", "gruneisen_parameter": 0.12, "slope_cm-1_per_GPa": 3.1, "kinetic_energy_and_motion": "N 98%; bends N₃ groups"}, {"frequency_cm-1": 710, "symmetry": "Bu", "allowed_in": "infrared", "gruneisen_parameter": 0.12, "slope_cm-1_per_GPa": 3.1, "kinetic_energy_and_motion": "N 98%; bends N₃ groups"}, {"frequency_cm-1": 711, "symmetry": "Au", "allowed_in": "infrared", "gruneisen_parameter": 0.13, "slope_cm-1_per_GPa": 3.3, "kinetic_energy_and_motion": "N 98%; bends N₃ groups"}, {"frequency_cm-1": 711, "symmetry": "Bg", "allowed_in": "Raman", "gruneisen_parameter": 0.13, "slope_cm-1_per_GPa": 3.3, "kinetic_energy_and_motion": "N 98%; bends N₃ groups"}, {"frequency_cm-1": 1335, "symmetry": "Ag", "allowed_in": "Raman", "gruneisen_parameter": 0.22, "slope_cm-1_per_GPa": 10.8, "kinetic_energy_and_motion": "N 100%; stretches N–N"}, {"frequency_cm-1": 1337, "symmetry": "Bu", "allowed_in": "infrared", "gruneisen_parameter": 0.22, "slope_cm-1_per_GPa": 10.8, "kinetic_energy_and_motion": "N 100%; stretches N–N"}, {"frequency_cm-1": 1342, "symmetry": "Au", "allowed_in": "infrared", "gruneisen_parameter": 0.23, "slope_cm-1_per_GPa": 11.3, "kinetic_energy_and_motion": "N 100%; stretches N–N symmetrically"}, {"frequency_cm-1": 1347, "symmetry": "Bg", "allowed_in": "Raman", "gruneisen_parameter": 0.22, "slope_cm-1_per_GPa": 10.8, "kinetic_energy_and_motion": "N 100%; stretches N–N symmetrically"}, {"frequency_cm-1": 1366, "symmetry": "Au", "allowed_in": "infrared", "gruneisen_parameter": 0.1, "slope_cm-1_per_GPa": 4.8, "kinetic_energy_and_motion": "N 100%; stretches N–N symmetrically"}, {"frequency_cm-1": 1367, "symmetry": "Bu", "allowed_in": "infrared", "gruneisen_parameter": 0.1, "slope_cm-1_per_GPa": 4.8, "kinetic_energy_and_motion": "N 100%; stretches N–N symmetrically"}, {"frequency_cm-1": 1382, "symmetry": "Ag", "allowed_in": "Raman", "gruneisen_parameter": 0.11, "slope_cm-1_per_GPa": 5.3, "kinetic_energy_and_motion": "N 100%; stretches N–N symmetrically"}, {"frequency_cm-1": 1383, "symmetry": "Bg", "allowed_in": "Raman", "gruneisen_parameter": 0.11, "slope_cm-1_per_GPa": 5.4, "kinetic_energy_and_motion": "N 100%; stretches N–N symmetrically"}, {"frequency_cm-1": 2205, "symmetry": "Ag", "allowed_in": "Raman", "gruneisen_parameter": 0.05, "slope_cm-1_per_GPa": 4.2, "kinetic_energy_and_motion": "N 100%; stretches N–N antisymmetrically"}, {"frequency_cm-1": 2208, "symmetry": "Au", "allowed_in": "infrared", "gruneisen_parameter": 0.05, "slope_cm-1_per_GPa": 4.4, "kinetic_energy_and_motion": "N 100%; stretches N–N antisymmetrically"}, {"frequency_cm-1": 2212, "symmetry": "Bu", "allowed_in": "infrared", "gruneisen_parameter": 0.07, "slope_cm-1_per_GPa": 5.5, "kinetic_energy_and_motion": "N 100%; stretches N–N antisymmetrically"}, {"frequency_cm-1": 2224, "symmetry": "Bg", "allowed_in": "Raman", "gruneisen_parameter": 0.05, "slope_cm-1_per_GPa": 3.7, "kinetic_energy_and_motion": "N 100%; stretches N–N antisymmetrically"}, {"frequency_cm-1": 2245, "symmetry": "Au", "allowed_in": "infrared", "gruneisen_parameter": 0.12, "slope_cm-1_per_GPa": 9.4, "kinetic_energy_and_motion": "N 100%; stretches N–N antisymmetrically"}, {"frequency_cm-1": 2246, "symmetry": "Bu", "allowed_in": "infrared", "gruneisen_parameter": 0.05, "slope_cm-1_per_GPa": 4.2, "kinetic_energy_and_motion": "N 100%; stretches N–N antisymmetrically"}, {"frequency_cm-1": 2257, "symmetry": "Ag", "allowed_in": "Raman", "gruneisen_parameter": 0.04, "slope_cm-1_per_GPa": 3.7, "kinetic_energy_and_motion": "N 100%; stretches N–N antisymmetrically"}, {"frequency_cm-1": 2278, "symmetry": "Bg", "allowed_in": "Raman", "gruneisen_parameter": 0.1, "slope_cm-1_per_GPa": 8.7, "kinetic_energy_and_motion": "N 100%; stretches N–N antisymmetrically"}], "bulk_modulus_GPa": 28, "percent_change_of_axes_for_1_percent_of_volume": {"a": 0.2, "b": 0.45, "c": 0.42}}, "ground_state": {"method": "r²SCAN+rVV10", "program": "dft", "energy_above_hull_meV_per_atom": 405, "magnetic_order": "none"}, "notes_on_the_results": {"notes": ["In its harmonic spectrum, by frozen waves, a mode at Γ or on the zone's boundary is too soft, beside the calculation's noise, to be sure of its frequency or that it's real."]}, "run_times": {"this_property": ["r²SCAN+rVV10 relaxation in a fixed cell, 9 runs (28 atoms, 120 k-points): from 14 s (1 step) to 41 s (6 steps) on 16 vCPUs (AMD EPYC), summing to 4.2 min.", "r²SCAN+rVV10 finite-difference Γ-point phonons with their ground state, 2 runs (28 atoms, 28 k-points): 2.5 to 2.8 min each on 16 vCPUs (AMD EPYC).", "r²SCAN+rVV10 finite-difference Γ-point phonons with their ground state (28 atoms, 28 k-points): 9 s on one H100 GPU.", "Together these used 2.5 vCPU-hours and 9 s of an H100."]}}